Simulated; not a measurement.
{"material": "amorphous Si₇₀Na₃₀ oxide", "nominal_atomic_percent": {"Na": 11.76, "O": 60.78, "Si": 27.45}, "how_its_cells_were_made": "The learned potential PET-MAD-S 1.6 cooled 6 melts of about 102 atoms (starting temperature 3600 to 4100 K) at 79 to 90 K/ps, with its pressure corrected to DFT's, to 45% of their starting temperature, and then to 300 K in a few ps. VASP, in r²SCAN+rVV10 without spin, then relaxed each glass's atoms and volume at 0 K. Springs kept the hot anions from pairing. So fast a quench leaves more disorder than a real glass has, and the composition may really crystallise or unmix.", "cell": "Number 3 of 6. One cell's values scatter about the glass's.", "atoms_in_the_cell": {"Na": 12, "O": 62, "Si": 28}, "structure": {"method": "A learned potential's quench, last relaxed in r²SCAN+rVV10 by our DFT code.", "cubic_cell_side_angstrom": 11.281, "positions_angstrom": {"Na": [[1.78, 5.79, 5.17], [6.16, 5.8, 3.58], [3.96, 8.67, 8.06], [4.17, 10.77, 4.25], [1.3, 1.52, 7.11], [10.94, 7.81, 10.68], [1.49, 9.79, 9.41], [1.43, 1.53, 3.45], [8.11, 6.11, 0.9], [7.08, 8.58, 5.4], [1.91, 5.38, 8.46], [2.6, 0.04, 0.11]], "O": [[3.61, 2.98, 4.95], [9.49, 9.72, 10.64], [5.31, 10.81, 1.48], [3.2, 6.73, 0.36], [7.22, 0.58, 7.59], [9.76, 10.69, 1.77], [9.47, 0.64, 8.87], [9.61, 7.6, 1.32], [6.07, 1.96, 0.75], [9.33, 5.58, 5.46], [0.5, 8.4, 2.74], [6.09, 3.63, 4.27], [8.07, 5.17, 9.85], [2.12, 0.22, 5.25], [8.66, 3.32, 8.12], [2.46, 6.69, 2.89], [8.21, 2.43, 5.3], [2.46, 7.03, 6.97], [10.27, 1.05, 4.42], [0.64, 6.5, 1.0], [2.31, 0.49, 8.91], [1.44, 9.41, 6.86], [4.15, 3.5, 11.18], [10.19, 3.65, 3.98], [6.87, 4.34, 6.62], [2.14, 4.46, 1.27], [8.75, 10.14, 4.1], [10.54, 2.61, 6.45], [10.79, 6.09, 3.34], [6.39, 3.19, 9.72], [8.79, 6.76, 7.73], [3.52, 9.13, 10.36], [2.43, 9.04, 4.36], [4.64, 11.27, 7.62], [8.17, 9.64, 8.43], [5.29, 8.21, 0.87], [10.67, 0.87, 11.14], [7.82, 7.64, 10.0], [7.39, 9.31, 2.03], [3.67, 2.4, 7.67], [5.79, 1.87, 6.06], [6.23, 6.27, 8.23], [2.71, 1.86, 1.57], [7.51, 0.59, 2.48], [9.47, 10.86, 6.5], [8.84, 2.67, 10.57], [6.86, 9.93, 10.79], [5.09, 1.43, 3.23], [0.69, 7.76, 8.83], [4.37, 4.79, 6.83], [11.27, 9.96, 4.8], [6.01, 10.5, 5.53], [4.63, 1.24, 9.91], [0.66, 9.9, 0.23], [1.85, 3.93, 6.62], [11.01, 2.7, 9.06], [10.68, 4.99, 7.7], [5.9, 6.68, 5.62], [2.98, 8.97, 1.76], [8.23, 5.31, 3.01], [11.13, 7.25, 6.38], [4.27, 3.83, 2.51]], "Si": [[1.14, 7.82, 7.32], [2.14, 6.05, 1.37], [9.95, 10.81, 4.96], [3.74, 1.01, 8.54], [3.69, 8.3, 0.4], [3.28, 3.29, 1.29], [7.7, 6.46, 8.89], [6.78, 3.07, 5.64], [8.1, 9.25, 10.0], [8.59, 11.09, 7.83], [9.78, 2.48, 5.0], [10.54, 10.57, 0.34], [6.19, 9.54, 0.94], [9.99, 6.19, 6.8], [10.02, 1.71, 9.95], [10.25, 3.44, 7.81], [10.88, 7.18, 2.11], [9.53, 5.18, 3.87], [1.52, 10.04, 5.36], [5.91, 0.33, 6.63], [2.09, 8.32, 2.94], [6.0, 0.92, 1.98], [4.71, 2.94, 3.78], [3.37, 3.52, 6.53], [7.94, 3.56, 9.56], [8.38, 10.49, 2.55], [5.3, 2.47, 10.69], [5.79, 5.59, 6.75]]}}, "density": {"method": "The volume that VASP's r²SCAN+rVV10 gave after the learned potential's quench.", "known_error": "It was 4% from the measured density (root mean square) in 45 oxide glasses and dense films.", "g_per_cm3": 2.38}, "thermal_conductivity": {"method": "Calculated by the harmonic theory of Allen and Feldman, in r²SCAN+rVV10 without spin, by our plane-wave PAW DFT code. That relaxed the cell's atoms again at its volume, to 0.003 eV/Å, and found its force constants by perturbation theory, at 500 eV and Γ. They were interpolated to 4×4×4 wavevectors, with the long-ranged forces of the Born charges. A mode's diffusivity sums its couplings to the others by the heat flux, and we gave that sum's delta function a Gaussian's standard deviation of 1.3 meV, which is four spacings of the lower half of the modes. The modes have Bose–Einstein statistics, and the structure is frozen at every temperature. Anharmonicity, the long free paths of sound waves, any electrons' heat and a film's interfaces are left out.", "known_error": "It usually reads low, and it failed its check on films. For about 55 bulk oxide glasses at room temperature, it gave a median 0.8 of the measured value, and 0.65 to 1.1 for eight in ten. About a quarter of those were measured as diffusivities, which we multiplied by our own heat capacities. For 19 oxide and nitride films the median was 0.8 too, but that range was 0.5 to 1.6, and it predicted the changes between one laboratory's films no better than assuming none. In–Zn and In–Ga–Zn oxides read 0.45 to 0.75, and no oxide of Hf or Zr could be checked. Other temperatures are nearly unchecked, and the cold values can be much lower still, as Si₃N₄'s was at 100 K.", "at_300_k_w_per_m_k": 0.733, "along_x_y_and_z_at_300_k_w_per_m_k": [0.629, 0.769, 0.801], "by_temperature_w_per_m_k": {"100 K": 0.381, "150 K": 0.518, "200 K": 0.612, "250 K": 0.681, "300 K": 0.733, "400 K": 0.807, "500 K": 0.855, "600 K": 0.886}}, "dielectric_response": {"method": "Perturbation theory in r²SCAN+rVV10 by our DFT code, on a shifted 2×2×2 mesh, with the ions' part from the harmonic modes at Γ. One soft mode can dominate that part in a cell.", "known_error": "These weren't themselves checked against measurements. In 356 oxide cells both constants were a median 2% above those of a method in VASP, whose static constant erred by about 25% against measured oxides. That one was 1.6 to 1.8 times too high for five of nine films with much La or Zr, and only 0.4 to 0.6 of the four highest measured constants, those of Nb₂O₅, SrTa₂O₆, LaLuO₃ and a bismuth borate.", "electronic_dielectric_constant": 2.23, "static_dielectric_constant": 5.57, "mean_born_charges_e": {"Na": 1.08, "O": -1.59, "Si": 3.07}}, "run_times": ["r²SCAN+rVV10 relaxation, perturbation theory with a field and Allen–Feldman sums in our DFT code (102 atoms): 405 s on 16 vCPUs (AMD EPYC)."]}